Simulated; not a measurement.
{"formula": "Ba6Ga2I3Br", "space_group": "C2/m", "property": "electric field gradients and quadrupole couplings", "method": {"name": "r²SCAN+rVV10", "program": "dft", "known_error": "In our tests on 74 crystals, none a known magnet or with a U, 83 quadrupole couplings lay typically 10% from the measured ones, but small ones can be far off, and in four salts with nearly degenerate d orbitals Fe's Mössbauer splittings were mostly 1.6 to 3 times too large."}, "notes": ["The gradients are for atoms at rest. Vzz is the tensor's principal value of largest size. A coupling is the size of eQVzz/h, for the isotope's tabulated quadrupole moment Q (Stone, IAEA, INDC(NDS)-0833, 2021). A site's number counts its element's sites in the structure's order.", "Spin–orbit coupling is left out, which can move the gradients at and beside I. In our tests it moved some heavy elements' by next to nothing, and Bi's in Bi₂Se₃ by over half.", "At Ba1, Ba2, Ga, I1 and I2, a coarser mesh of k-points may change the gradient by up to a quarter, or by 0.04 × 10²¹ V/m² where it is small.", "The remaining notes are on the crystal's structure and ground state.", "Without a U, r²SCAN+rVV10 can turn an insulating oxide or halide with moments into a metal.", "r²SCAN+rVV10 can give a metal moments that are too large, or that the real one lacks, and can choose the wrong order."], "caution": "Some of these results are doubtful; see the notes after them.", "structure": {"cell": {"a": 8.376, "b": 14.443, "c": 8.842, "beta": 108.26}, "sites": [["Ba", "4i", 0.2268, 0, 0.2164], ["Ba", "8j", 0.2458, 0.328, 0.2228], ["Ga", "4g", 0, 0.1689, 0], ["I", "2c", 0, 0, 0.5], ["I", "4h", 0, 0.3402, 0.5], ["Br", "2b", 0, 0.5, 0]], "relaxed_in": "r²SCAN+rVV10", "starting_structure": "a calculated one from the Alexandria database"}, "values": {"sites": {"Ba1": {"Vzz_1e21_V_per_m2": 6.58, "asymmetry": 0.23, "isotope": "137Ba", "quadrupole_coupling_size_MHz": 37.6, "highest_NQR_line_MHz": 18.9}, "Ba2": {"Vzz_1e21_V_per_m2": 7.32, "asymmetry": 0.5, "isotope": "137Ba", "quadrupole_coupling_size_MHz": 41.8, "highest_NQR_line_MHz": 21.7}, "Ga": {"Vzz_1e21_V_per_m2": 5.91, "asymmetry": 0.82, "isotope": "69Ga", "quadrupole_coupling_size_MHz": 24.4, "highest_NQR_line_MHz": 13.5}, "I1": {"Vzz_1e21_V_per_m2": 3.45, "asymmetry": 0.59, "isotope": "127I", "quadrupole_coupling_size_MHz": 57.3, "highest_NQR_line_MHz": 16.2}, "I2": {"Vzz_1e21_V_per_m2": -1.78, "asymmetry": 0.42, "isotope": "127I", "quadrupole_coupling_size_MHz": 29.6, "highest_NQR_line_MHz": 8.62}, "Br": {"Vzz_1e21_V_per_m2": 3.65, "asymmetry": 0.13, "Vzz_axis": "at 60° to its shortest bond (to Ba)", "isotope": "79Br", "quadrupole_coupling_size_MHz": 27.3, "highest_NQR_line_MHz": 13.7}}}, "ground_state": {"method": "r²SCAN+rVV10", "program": "dft", "energy_above_hull_meV_per_atom": 38, "magnetic_order": "ferrimagnetic", "kind_of_order_is_decided_in_this_method": false}, "notes_on_the_results": {"notes": ["By Löwdin's projections, Br's p orbital along the axis of Vzz holds 1.79 electrons, and the two across it 1.79 each on average. These counts move charge from anions to cations, so they compare only between sites with like neighbours, and to about 0.03 electron. In our tests an imbalance of under 0.2 electron followed the gradient poorly.", "The gradients are those of the magnetic state, whose order, uneven filling of the orbitals or slight distortion can give a site a gradient or an asymmetry that the structure's symmetry forbids. Where it makes a site's atoms differ, the largest is given. Vzz runs from +5.71 to +6.58 at Ba1, from +6.10 to +7.32 at Ba2, from +4.62 to +5.91 at Ga and from −1.78 to −1.45 at I2. An NQR line leaves out the hyperfine field of that order, which would split it.", "Where the asymmetry is near 1, Vzz's sign and axis say little.", "The remaining notes are on the crystal's structure and ground state.", "In its magnetic order, a distortion strains the crystal by up to 0.2% and shifts atoms by up to 0.05 Å, which is averaged out in the structure that is given."]}, "run_times": {"this_property": ["r²SCAN+rVV10 single point with electric field gradients, 2 runs (24 atoms, spin-polarised): 5.4 min (90 k-points) and 1.7 h (224 k-points) on 16 vCPUs (Intel Xeon).", "r²SCAN+rVV10 single point with electric field gradients, with its SCF unconverged (24 atoms, 90 k-points, spin-polarised): 20 min on 16 vCPUs (Intel Xeon).", "r²SCAN+rVV10 single point, with its SCF unconverged (24 atoms, 96 k-points, spin-polarised): 23 min on 16 vCPUs (AMD EPYC).", "r²SCAN+rVV10 single point (24 atoms, 96 k-points, spin-polarised): 57 min on 32 vCPUs (Intel Xeon).", "Together these used 71 vCPU-hours."]}}